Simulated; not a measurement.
{"formula": "NpBr2Cl3", "space_group": "Imm2", "property": "band gap", "method": {"name": "HSE06, without phonons or spin–orbit coupling", "program": "dft", "known_error": "We have no test on such magnets, and in our tests on four magnetic dioxides of actinides HSE06 missed the measured gap by 0.3 eV on average."}, "notes": ["Whether the gap is direct is judged in the zone of the magnetic cell, which is twice as large as the crystal's primitive cell and folds its bands.", "Spin–orbit coupling, which is left out, splits a partly filled f shell, and may change this gap markedly.", "The remaining notes are on the crystal's structure and ground state.", "A partly filled 5f shell has several states in r²SCAN, and a calculation can end in one that is up to 0.1 eV per atom above the lowest, with another gap and another ranking of the magnetic orders.", "The ground state's moments on neptunium are the spins alone, without the orbital moments that spin–orbit coupling brings. The real moments on neptunium, and their order, may be quite different, or they may vanish.", "r²SCAN puts the filled 5f levels of neptunium too high and the empty ones too low, so the real gap may be much wider than r²SCAN's, as it was by 1.5 to 2 eV in our tests of three dioxides.", "r²SCAN+rVV10 can choose the wrong magnetic order, or give one to a crystal that really has none."], "structure": {"cell": {"a": 5.363, "b": 7.304, "c": 12.014}, "sites": [["Np", "2a", 0, 0, 0], ["Br", "4d", 0, 0.2516, 0.1551], ["Cl", "2b", 0, 0.5, 0.4973], ["Cl", "4d", 0, 0.242, 0.8579]], "relaxed_in": "r²SCAN+rVV10", "starting_structure": "a calculated one from the Alexandria database"}, "values": {"band_gap_eV": 2.05, "gap_type": "direct", "least_direct_gap_eV": 2.05, "band_gap_with_spin_orbit_eV": null}, "ground_state": {"method": "r²SCAN+rVV10", "program": "dft", "energy_above_hull_meV_per_atom": 138, "band_gap_eV": 1.17, "band_gap_with_spin_orbit_eV": 1.08, "magnetic_order": "antiferromagnetic"}, "notes_on_the_results": {"notes": ["HSE06 with spin–orbit coupling isn't set up here for magnets. The change that the coupling makes in r²SCAN+rVV10 would leave a gap of 1.97 eV, but what it does to this partly filled shell there needn't hold in HSE06."]}, "run_times": {"this_property": ["HSE06 single point with band energies, 2 runs (12 atoms, 18 k-points, bands at 6 k-points, spin-polarised): 5.0 to 7.7 min each on 16 vCPUs (Intel Xeon).", "PBEsol+U single point, 2 runs (12 atoms, 9 k-points, spin-polarised): 7 to 15 s each on 4 vCPUs (AMD EPYC).", "PBEsol+U search for the lowest filling of the orbitals (12 atoms, 9 k-points, spin-polarised, light settings): 40 s on 4 vCPUs (AMD EPYC).", "Together these used 3.5 vCPU-hours."]}}